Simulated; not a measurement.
{"formula": "Y3Ag2Al7", "space_group": "R-3m", "property": "shifts of the vibrations at Γ with pressure", "method": {"name": "harmonic modes at Γ, from force constants by perturbation theory in r²SCAN, in cells with 2% less and more volume, with the shape and atoms relaxed", "program": "The DFT code, with our own scripts for the modes and their slopes", "known_error": "In our only test on a metal, Sb, the slope was nearly twice the measured one, while in 14 insulators without moments, half of 62 measured slopes, all under 10 cm⁻¹ per GPa, were met within 0.4."}, "notes": ["A Grüneisen parameter is −d ln ν/d ln V, and a slope is that times the frequency over the bulk modulus, both at zero pressure and 0 K.", "In our tests, two codes' Grüneisen parameters differed by up to 0.15 for lines above 170 cm⁻¹, and mostly by up to 0.4 for those from 90 to 150, and none under 90 was compared. For a line near 90 cm⁻¹ that pressure softens fast, they were −5.9 and −4.4.", "In our tests on 20 non-magnetic metals in r²SCAN, 1.5 times the k-points along each axis changed the highest line's Grüneisen parameter by 3% or less in 18, and by 10 and 14% in the other two.", "The k-points can move a metal's low modes far: in our tests a denser mesh raised one by half in one metal, and made a large imaginary one real in another."], "caution": "Some of these results are doubtful; see the notes after them.", "values": {"highest_mode_slope_cm-1_per_GPa": 7.8, "highest_mode_gruneisen_parameter": 1.74, "least_gruneisen_parameter_of_modes_from_50_cm-1": 1.02, "modes": [{"frequency_cm-1": 93, "symmetry": "Eu", "allowed_in": "infrared", "gruneisen_parameter": 1.6, "slope_cm-1_per_GPa": 1.6, "kinetic_energy_and_motion": "Ag 44%, Y 42%"}, {"frequency_cm-1": 95, "symmetry": "A2u", "allowed_in": "infrared", "gruneisen_parameter": 2.1, "slope_cm-1_per_GPa": 2.1, "kinetic_energy_and_motion": "Y 80%, Ag 17%"}, {"frequency_cm-1": 97, "symmetry": "Eg", "allowed_in": "Raman", "gruneisen_parameter": 2.0, "slope_cm-1_per_GPa": 2.1, "kinetic_energy_and_motion": "Ag 96%"}, {"frequency_cm-1": 132, "symmetry": "A1g", "allowed_in": "Raman", "gruneisen_parameter": 1.9, "slope_cm-1_per_GPa": 2.7, "kinetic_energy_and_motion": "Ag 97%"}, {"frequency_cm-1": 137, "symmetry": "Eg", "allowed_in": "Raman", "gruneisen_parameter": 1.2, "slope_cm-1_per_GPa": 1.8, "kinetic_energy_and_motion": "Al 53%, Y 47%"}, {"frequency_cm-1": 141, "symmetry": "Eu", "allowed_in": "infrared", "gruneisen_parameter": 2.3, "slope_cm-1_per_GPa": 3.6, "kinetic_energy_and_motion": "Y 78%, Ag 22%"}, {"frequency_cm-1": 148, "symmetry": "A2u", "allowed_in": "infrared", "gruneisen_parameter": 1.6, "slope_cm-1_per_GPa": 2.6, "kinetic_energy_and_motion": "Y 70%, Ag 30%"}, {"frequency_cm-1": 158, "symmetry": "A1g", "allowed_in": "Raman", "gruneisen_parameter": 1.4, "slope_cm-1_per_GPa": 2.5, "kinetic_energy_and_motion": "Y 99%"}, {"frequency_cm-1": 178, "symmetry": "A2g", "allowed_in": "neither Raman nor infrared", "gruneisen_parameter": 1.05, "slope_cm-1_per_GPa": 2.0, "kinetic_energy_and_motion": "Al 100%"}, {"frequency_cm-1": 181, "symmetry": "A1u", "allowed_in": "neither Raman nor infrared", "gruneisen_parameter": 1.02, "slope_cm-1_per_GPa": 2.0, "kinetic_energy_and_motion": "Al 100%"}, {"frequency_cm-1": 191, "symmetry": "Eu", "allowed_in": "infrared", "gruneisen_parameter": 1.72, "slope_cm-1_per_GPa": 3.6, "kinetic_energy_and_motion": "Al 59%, Y 40%"}, {"frequency_cm-1": 195, "symmetry": "Eg", "allowed_in": "Raman", "gruneisen_parameter": 1.6, "slope_cm-1_per_GPa": 3.4, "kinetic_energy_and_motion": "Y 51%, Al 48%"}, {"frequency_cm-1": 212, "symmetry": "Eu", "allowed_in": "infrared", "gruneisen_parameter": 1.42, "slope_cm-1_per_GPa": 3.3, "kinetic_energy_and_motion": "Al 100%"}, {"frequency_cm-1": 228, "symmetry": "A2u", "allowed_in": "infrared", "gruneisen_parameter": 1.82, "slope_cm-1_per_GPa": 4.5, "kinetic_energy_and_motion": "Al 72%, Ag 19%"}, {"frequency_cm-1": 258, "symmetry": "Eu", "allowed_in": "infrared", "gruneisen_parameter": 1.73, "slope_cm-1_per_GPa": 4.9, "kinetic_energy_and_motion": "Al 99%"}, {"frequency_cm-1": 260, "symmetry": "Eg", "allowed_in": "Raman", "gruneisen_parameter": 1.57, "slope_cm-1_per_GPa": 4.5, "kinetic_energy_and_motion": "Al 96%"}, {"frequency_cm-1": 266, "symmetry": "A1g", "allowed_in": "Raman", "gruneisen_parameter": 1.69, "slope_cm-1_per_GPa": 4.9, "kinetic_energy_and_motion": "Al 100%"}, {"frequency_cm-1": 290, "symmetry": "Eg", "allowed_in": "Raman", "gruneisen_parameter": 1.77, "slope_cm-1_per_GPa": 5.6, "kinetic_energy_and_motion": "Al 99%"}, {"frequency_cm-1": 297, "symmetry": "Eu", "allowed_in": "infrared", "gruneisen_parameter": 1.79, "slope_cm-1_per_GPa": 5.8, "kinetic_energy_and_motion": "Al 99%"}, {"frequency_cm-1": 327, "symmetry": "A2u", "allowed_in": "infrared", "gruneisen_parameter": 1.73, "slope_cm-1_per_GPa": 6.2, "kinetic_energy_and_motion": "Al 97%"}, {"frequency_cm-1": 392, "symmetry": "A1g", "allowed_in": "Raman", "gruneisen_parameter": 1.77, "slope_cm-1_per_GPa": 7.6, "kinetic_energy_and_motion": "Al 98%"}, {"frequency_cm-1": 408, "symmetry": "A2u", "allowed_in": "infrared", "gruneisen_parameter": 1.74, "slope_cm-1_per_GPa": 7.8, "kinetic_energy_and_motion": "Al 100%"}], "bulk_modulus_GPa": 92, "percent_change_of_axes_for_1_percent_of_volume": {"a": 0.35, "c": 0.3}}, "structure": {"cell": {"a": 5.536, "c": 26.249}, "sites": [["Y", "3a", 0, 0, 0], ["Y", "6c", 0, 0, 0.1423], ["Ag", "6c", 0, 0, 0.3356], ["Al", "3b", 0, 0, 0.5], ["Al", "18h", 0.1631, 0.8369, 0.2501]], "relaxed_in": "r²SCAN", "starting_structure": "a calculated one from the Materials Cloud three-dimensional crystals database, as copied in the data set Massive Atomic Diversity"}, "ground_state": {"method": "r²SCAN", "program": "dft", "energy_above_hull_meV_per_atom": 0, "magnetic_order": "none"}, "notes_on_the_results": {"notes": ["If it's really a metal, free electrons largely hide the infrared lines.", "A separate calculation of its harmonic spectrum, by frozen waves, found no imaginary mode at its own wavevectors."]}, "run_times": {"this_property": ["r²SCAN relaxation in a fixed cell, 5 runs (12 atoms, 392 k-points): from 12 s (2 steps) to 16 s (3 steps) on 16 vCPUs (AMD EPYC), summing to 72 s.", "r²SCAN DFPT Γ-point phonons with their ground state, 3 runs (12 atoms, 392 k-points): 12 to 13 min each on 16 vCPUs (AMD EPYC), summing to 37 min.", "Together these used 10 vCPU-hours."]}}